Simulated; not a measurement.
{"formula": "Rb7Au5H2", "space_group": "Immm", "property": "Bader charges", "method": {"name": "r²SCAN, with Bader's analysis of the density", "program": "our DFT code", "known_error": "In our tests on over 100 crystals, our DFT code's and VASP's mean charges of an element differed by 0.01 e in the median, and by about 0.3 e at most, in perchlorates, where our DFT code's match a calculation with all the electrons."}, "notes": ["Sites are numbered by element in the order of the structure's list, and are given only where an element's atoms differ by 0.05 e or more.", "A Bader charge is not an oxidation state: in a salt it's usually smaller, and in an alloy it also counts how the atoms share the space.", "Our own script averages the atoms' charges, and gives any maximum of the density on a bond between two like atoms of a non-metal or metalloid to those atoms.", "Electrons between the atoms, as in an electride, count as an atom's unless the density has a maximum there.", "The values leave out spin–orbit coupling."], "values": {"mean_charges_e": {"Rb": 0.73, "Au": -0.88, "H": -0.35}, "charges_of_unlike_sites_e": {"Au1": -0.37, "Au2": -0.96, "Au3": -1.05}, "mean_basin_volumes_Å3": {"Rb": 29.7, "Au": 46.2, "H": 10.5}}, "structure": {"cell": {"a": 5.953, "b": 8.912, "c": 17.34}, "sites": [["Rb", "2a", 0, 0, 0], ["Rb", "4h", 0, 0.2099, 0.5], ["Rb", "8l", 0, 0.2772, 0.1836], ["Au", "2d", 0.5, 0, 0.5], ["Au", "4i", 0, 0, 0.3297], ["Au", "4j", 0.5, 0, 0.1351], ["H", "4g", 0, 0.3158, 0]], "relaxed_in": "r²SCAN", "starting_structure": "a calculated one, made by putting other elements into a structure from the Materials Project or the Crystallography Open Database and relaxing it with the learned potential PET-OMat"}, "ground_state": {"method": "r²SCAN", "program": "our DFT code", "energy_above_hull_meV_per_atom": 53, "magnetic_order": "none"}, "run_times": {"this_property": ["Our DFT code, r²SCAN single point with Bader charges (14 atoms, 192 k-points): 20 s on 16 vCPUs (Intel Xeon)."]}}